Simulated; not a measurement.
{"formula": "C6H16I4N2Pb", "space_group": "P2_1/c", "property": "electric field gradients and quadrupole couplings", "method": {"name": "r²SCAN+rVV10", "program": "dft", "known_error": "In our tests on 74 crystals, 83 quadrupole couplings of various elements lay typically 10% from the measured ones, and within 25% four times in five, though small ones can be far off."}, "notes": ["The gradients are for atoms at rest. Vzz is the tensor's principal value of largest size. A coupling is the size of eQVzz/h, for the isotope's tabulated quadrupole moment Q (Stone, IAEA, INDC(NDS)-0833, 2021). A site's number counts its element's sites in the structure's order.", "Spin–orbit coupling is left out, which can move the gradients at and beside Pb and I. In our tests it moved some heavy elements' by next to nothing, and Bi's in Bi₂Se₃ by over half.", "We haven't compared a gradient at Pb with measurement, so the known error doesn't cover it.", "Our tests had no ²H, and no ¹⁴N in a molecule. Where water or a CH₃, NH₃ or NH₄ group turns, a measured coupling is an average, and can be far smaller.", "The remaining notes are on the crystal's structure and ground state.", "Without spin–orbit coupling, the gap in r²SCAN+rVV10 of a halide of Tl or Pb is typically about 10% too narrow.", "With spin–orbit coupling a gap in r²SCAN+rVV10 is usually too narrow, so it needn't be nearer the real one than the gap without."], "caution": "The crystal's structure or ground state is in some doubt; see the notes after the results.", "structure": {"cell": {"a": 11.806, "b": 8.945, "c": 8.602, "beta": 109.72}, "sites": [["N", "4e", 0.2418, 0.0369, 0.6758], ["H", "4e", 0.1811, 0.531, 0.0906], ["H", "4e", 0.2182, 0.4565, 0.2809], ["H", "4e", 0.235, 0.1442, 0.6276], ["H", "4e", 0.3014, 0.7476, 0.7065], ["H", "4e", 0.3303, 0.6138, 0.9695], ["H", "4e", 0.4298, 0.0538, 0.8052], ["H", "4e", 0.4899, 0.5865, 0.0904], ["H", "4e", 0.4606, 0.7266, 0.3285], ["Pb", "2a", 0, 0, 0], ["C", "4e", 0.3657, 0.5196, 0.2193], ["C", "4e", 0.3817, 0.6846, 0.2325], ["C", "4e", 0.3989, 0.6015, 0.0898], ["I", "4e", 0.0525, 0.6946, 0.8339], ["I", "4e", 0.2779, 0.0854, 0.0983]], "relaxed_in": "r²SCAN+rVV10", "starting_structure": "a measured one from the Crystallography Open Database"}, "values": {"sites": {"N": {"Vzz_1e21_V_per_m2": 1.67, "asymmetry": 0.3, "isotope": "14N", "quadrupole_coupling_size_MHz": 0.825, "highest_NQR_line_MHz": 0.68}, "H1": {"Vzz_1e21_V_per_m2": 2.91, "asymmetry": 0.03, "isotope": "2H", "quadrupole_coupling_size_MHz": 0.201, "highest_NQR_line_MHz": 0.152}, "H2": {"Vzz_1e21_V_per_m2": 2.86, "asymmetry": 0.02, "isotope": "2H", "quadrupole_coupling_size_MHz": 0.197, "highest_NQR_line_MHz": 0.149}, "H3": {"Vzz_1e21_V_per_m2": 2.7, "asymmetry": 0.02, "isotope": "2H", "quadrupole_coupling_size_MHz": 0.186, "highest_NQR_line_MHz": 0.141}, "H4": {"Vzz_1e21_V_per_m2": 2.86, "asymmetry": 0.08, "isotope": "2H", "quadrupole_coupling_size_MHz": 0.198, "highest_NQR_line_MHz": 0.152}, "H5": {"Vzz_1e21_V_per_m2": 2.87, "asymmetry": 0.07, "isotope": "2H", "quadrupole_coupling_size_MHz": 0.198, "highest_NQR_line_MHz": 0.152}, "H6": {"Vzz_1e21_V_per_m2": 2.83, "asymmetry": 0.13, "isotope": "2H", "quadrupole_coupling_size_MHz": 0.195, "highest_NQR_line_MHz": 0.153}, "H7": {"Vzz_1e21_V_per_m2": 2.9, "asymmetry": 0.05, "isotope": "2H", "quadrupole_coupling_size_MHz": 0.2, "highest_NQR_line_MHz": 0.153}, "H8": {"Vzz_1e21_V_per_m2": 2.91, "asymmetry": 0.05, "isotope": "2H", "quadrupole_coupling_size_MHz": 0.201, "highest_NQR_line_MHz": 0.154}, "Pb": {"Vzz_1e21_V_per_m2": -12.5, "asymmetry": 0.28}, "C1": {"Vzz_1e21_V_per_m2": 4.23, "asymmetry": 0.61}, "C2": {"Vzz_1e21_V_per_m2": 1.83, "asymmetry": 0.19}, "C3": {"Vzz_1e21_V_per_m2": 1.85, "asymmetry": 0.25}, "I1": {"Vzz_1e21_V_per_m2": 27.6, "asymmetry": 0.39, "Vzz_axis": "at 89° to the line to its nearest atom, an H", "isotope": "127I", "quadrupole_coupling_size_MHz": 459, "highest_NQR_line_MHz": 134}, "I2": {"Vzz_1e21_V_per_m2": 15.5, "asymmetry": 0.22, "Vzz_axis": "at 84° to the line to its nearest atom, an H", "isotope": "127I", "quadrupole_coupling_size_MHz": 257, "highest_NQR_line_MHz": 76.5}}}, "ground_state": {"method": "r²SCAN+rVV10", "program": "dft", "energy_above_hull_meV_per_atom": 134, "magnetic_order": "none"}, "notes_on_the_results": {"notes": ["By Löwdin's projections, I1's p orbital along the axis of Vzz holds 1.65 electrons, and the two across it 1.91 each on average; I2's p orbital along the axis of Vzz holds 1.75 electrons, and the two across it 1.89 each on average. These counts move charge from anions to cations, so they compare only between sites with like neighbours, and to about 0.03 electron. In our tests such counts followed large changes of a gradient, but not always those of about 10%.", "The remaining notes are on the crystal's structure and ground state.", "The ground state's band edges weren't searched for again with spin–orbit coupling, so its gap with that may be too wide."]}, "run_times": {"this_property": ["r²SCAN+rVV10 single point with electric field gradients (58 atoms, 54 k-points): 29 s on 16 vCPUs (AMD EPYC).", "r²SCAN+rVV10 single point (58 atoms, 54 k-points): 50 s on 16 vCPUs (AMD EPYC).", "Together these used 21 vCPU-minutes."]}}